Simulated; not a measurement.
{"series": "iPr-amd* → CH3CH(CH3)NCCH3* + CH3CH(CH3)N* (iPr-amd is N,N'-diisopropylacetamidinate, C8H17N2), on the clean faces of conductors", "what_changes": "the face", "about": "These values are gathered from the members' own records, and the series may have further members that aren't given here. A pair of members is compared in the methods that have both. The methods disagree on it if two put it in opposite orders, each by more than any stated margin, and it's otherwise too close to tell if one is within that margin. Signs are counted likewise. A percentage is null where the mean size is within the margin. Agreement between methods doesn't show that they're right.", "quantities": [{"quantity": "the reaction's energy, in eV", "methods_and_checks": ["Plane-wave PAW DFT. rev-vdW-DF2 made the structures and vibrations, from starts that learned potentials proposed, and r²SCAN+rVV10, optB88-vdW and RPBE are single points on those structures. optB88-vdW is close kin to rev-vdW-DF2, so their agreement shows little, and RPBE has no dispersion, so it binds large fragments too weakly. A star marks what is adsorbed. Each fragment is alone in its cell on a clean face, where a film that grows is crowded and rough. Energies are electronic, with no zero-point energy unless they say so. Against 9 binding energies of H, O and small molecules on Ru, Rh and Ir, derived from measurements, the mean absolute error was 0.33 eV (29% of the mean size) in rev-vdW-DF2, 0.49 (43%) in r²SCAN+rVV10, 0.33 (29%) in optB88-vdW and 0.29 (25%) in RPBE. In rev-vdW-DF2, all of them were too strong. RPBE's error is mostly that of NH₃ and two alkanes, which it binds too weakly or not at all. In rev-vdW-DF2, 7 differences between them of over 0.2 eV (0.61 on average) were 25% off, and 100% had the right sign. So rev-vdW-DF2 missed our pass mark (0.2 eV and 25%, with differences under 50% off and 85% right in sign). Trends between faces are barely tested. No measured case had a halogen, a precursor or a large ligand, or was on Mo or a compound."], "members": [{"member": "CoSi₂(110)", "rev-vdW-DF2": -1.03, "r²SCAN+rVV10": -1.13, "optB88-vdW": -1.13, "RPBE": -1.1}, {"member": "CoSi₂(111)", "rev-vdW-DF2": -0.03, "r²SCAN+rVV10": -0.04, "optB88-vdW": -0.04, "RPBE": -0.36}, {"member": "NiAl(100)", "rev-vdW-DF2": -0.56, "r²SCAN+rVV10": -0.46, "optB88-vdW": -0.68, "RPBE": -0.54}, {"member": "NiSi(010)", "rev-vdW-DF2": -0.78, "r²SCAN+rVV10": -0.92, "optB88-vdW": -0.82, "RPBE": -0.73}, {"member": "NiSi(111)", "rev-vdW-DF2": -0.68, "r²SCAN+rVV10": -0.75, "optB88-vdW": -0.7, "RPBE": -0.96}, {"member": "Ni₂Al₃(10-11)", "rev-vdW-DF2": -0.87, "r²SCAN+rVV10": -0.97, "optB88-vdW": -0.95, "RPBE": -0.47}, {"member": "η₂-CuAl(001)", "rev-vdW-DF2": 0.15, "r²SCAN+rVV10": 0.15, "optB88-vdW": 0.06, "RPBE": 0.15}, {"member": "θ-CuAl₂(001)", "rev-vdW-DF2": -1.0, "r²SCAN+rVV10": -1.16, "optB88-vdW": -1.08, "RPBE": -0.88}, {"member": "θ-CuAl₂(101)", "rev-vdW-DF2": -0.44, "r²SCAN+rVV10": -0.49, "optB88-vdW": -0.53, "RPBE": -0.49}], "agreement": {"margin": 0.05, "all methods but RPBE": {"on_each_member's_sign": {"agree": 8, "disagree": 0, "too_close_to_tell": 1}, "on_each_pair's_order": {"agree": 32, "disagree": 0, "too_close_to_tell": 4}}, "all methods": {"on_each_member's_sign": {"agree": 8, "disagree": 0, "too_close_to_tell": 1}, "on_each_pair's_order": {"agree": 27, "disagree": 5, "too_close_to_tell": 4}}, "r²SCAN+rVV10 against rev-vdW-DF2": {"on_each_member's_sign": {"agree": 8, "disagree": 0, "too_close_to_tell": 1}, "on_each_pair's_order": {"agree": 33, "disagree": 0, "too_close_to_tell": 3}, "mean_difference": -0.0589, "mean_absolute_difference_as_percent_of_the_mean_size": 13.2, "mean_absolute_difference_in_changes_between_members_as_percent_of_their_mean_size": 19.4}, "optB88-vdW against rev-vdW-DF2": {"on_each_member's_sign": {"agree": 8, "disagree": 0, "too_close_to_tell": 1}, "on_each_pair's_order": {"agree": 34, "disagree": 0, "too_close_to_tell": 2}, "mean_difference": -0.07, "mean_absolute_difference_as_percent_of_the_mean_size": 11.4, "mean_absolute_difference_in_changes_between_members_as_percent_of_their_mean_size": 9.1}, "RPBE against rev-vdW-DF2": {"on_each_member's_sign": {"agree": 8, "disagree": 0, "too_close_to_tell": 1}, "on_each_pair's_order": {"agree": 28, "disagree": 5, "too_close_to_tell": 3}, "mean_difference": -0.0156, "mean_absolute_difference_as_percent_of_the_mean_size": 23.8, "mean_absolute_difference_in_changes_between_members_as_percent_of_their_mean_size": 50.9}}}, {"quantity": "the barrier, as the rise from the reactants to the highest of them, the top and the products, in eV", "methods_and_checks": ["Plane-wave PAW DFT. rev-vdW-DF2 made the structures and vibrations, from starts that learned potentials proposed, and r²SCAN+rVV10, optB88-vdW and RPBE are single points on those structures. optB88-vdW is close kin to rev-vdW-DF2, so their agreement shows little, and RPBE has no dispersion, so it binds large fragments too weakly. A star marks what is adsorbed. Each fragment is alone in its cell on a clean face, where a film that grows is crowded and rough. Energies are electronic, with no zero-point energy unless they say so. Against 15 barriers of small molecules on Ru, Rh, Ir and NiAl, derived from measurements (three are those of functionals that match molecular beams, one of them RPBE), the mean absolute error was 0.41 eV (46% of the mean size) in rev-vdW-DF2, 0.50 (55%) in r²SCAN+rVV10, 0.35 (39%) in optB88-vdW and 0.16 (18%) in RPBE. On average rev-vdW-DF2 put the 7 from the gas 0.56 eV (77%) too low, the 5 splittings on the surface 0.29 eV (31%) too low and the 3 recombinations 0.28 eV (22%) too high. In rev-vdW-DF2, 29 differences between them of over 0.2 eV (0.87 on average) were 58% off, and 86% had the right sign. So rev-vdW-DF2 missed our pass mark (0.2 eV and 25%, with differences under 50% off and 85% right in sign). RPBE met it. Trends between faces are barely tested. No measured case had a halogen, a precursor or a large ligand, or was on Mo or a silicide."], "members": [{"member": "CoSi₂(110)", "rev-vdW-DF2": 0.7, "r²SCAN+rVV10": 0.62, "optB88-vdW": 0.71, "RPBE": 0.91}, {"member": "CoSi₂(111)", "rev-vdW-DF2": 0.92, "r²SCAN+rVV10": 0.95, "optB88-vdW": 0.92, "RPBE": 0.96}, {"member": "NiAl(100)", "rev-vdW-DF2": 0.2, "r²SCAN+rVV10": 0.21, "optB88-vdW": 0.13, "RPBE": 0.48}, {"member": "NiSi(010)", "rev-vdW-DF2": 0.8, "r²SCAN+rVV10": 0.81, "optB88-vdW": 0.75, "RPBE": 0.94}, {"member": "NiSi(111)", "rev-vdW-DF2": 0.5, "r²SCAN+rVV10": 0.49, "optB88-vdW": 0.48, "RPBE": 0.52}, {"member": "Ni₂Al₃(10-11)", "rev-vdW-DF2": 0.56, "r²SCAN+rVV10": 0.57, "optB88-vdW": 0.48, "RPBE": 0.93}, {"member": "η₂-CuAl(001)", "rev-vdW-DF2": 1.14, "r²SCAN+rVV10": 1.31, "optB88-vdW": 1.08, "RPBE": 1.43}, {"member": "θ-CuAl₂(001)", "rev-vdW-DF2": 0.38, "r²SCAN+rVV10": 0.38, "optB88-vdW": 0.3, "RPBE": 0.7}, {"member": "θ-CuAl₂(101)", "rev-vdW-DF2": 1.16, "r²SCAN+rVV10": 1.37, "optB88-vdW": 1.12, "RPBE": 1.25}], "agreement": {"margin": 0.05, "all methods but RPBE": {"on_each_member's_sign": {"agree": 9, "disagree": 0}, "on_each_pair's_order": {"agree": 32, "disagree": 0, "too_close_to_tell": 4}}, "all methods": {"on_each_member's_sign": {"agree": 9, "disagree": 0}, "on_each_pair's_order": {"agree": 26, "disagree": 2, "too_close_to_tell": 8}}, "r²SCAN+rVV10 against rev-vdW-DF2": {"on_each_member's_sign": {"agree": 9, "disagree": 0}, "on_each_pair's_order": {"agree": 34, "disagree": 0, "too_close_to_tell": 2}, "mean_difference": 0.0389, "mean_absolute_difference_as_percent_of_the_mean_size": 8.3, "mean_absolute_difference_in_changes_between_members_as_percent_of_their_mean_size": 24.4}, "optB88-vdW against rev-vdW-DF2": {"on_each_member's_sign": {"agree": 9, "disagree": 0}, "on_each_pair's_order": {"agree": 33, "disagree": 0, "too_close_to_tell": 3}, "mean_difference": -0.0433, "mean_absolute_difference_as_percent_of_the_mean_size": 6.4, "mean_absolute_difference_in_changes_between_members_as_percent_of_their_mean_size": 10.0}, "RPBE against rev-vdW-DF2": {"on_each_member's_sign": {"agree": 9, "disagree": 0}, "on_each_pair's_order": {"agree": 27, "disagree": 1, "too_close_to_tell": 8}, "mean_difference": 0.196, "mean_absolute_difference_as_percent_of_the_mean_size": 27.7, "mean_absolute_difference_in_changes_between_members_as_percent_of_their_mean_size": 38.6}}}]}